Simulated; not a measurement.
{"formula": "BiTeBr", "space_group": "P6_3mc", "property": "band gap", "method": {"name": "HSE06, without phonons or spin–orbit coupling, but for the values that name the coupling", "program": "dft", "known_error": "In our tests on 56 compounds of Tl, Pb or Bi, HSE06 without spin–orbit coupling missed the measured gap by 0.5 eV on average, and was usually too wide."}, "notes": ["HSE06's band edges were sought on its k-mesh, at points where the ground state's bands lie at or near their edges, and where its own levels pointed to a narrower gap. So a place that symmetry doesn't fix is usually taken from those bands, and is only rough.", "The change that spin–orbit coupling makes to the gap is from HSE06 made self-consistent with it.", "The gap with the coupling is the one to compare with measurement.", "In our tests on 16 gaps under 4 eV, HSE06 with the coupling was 0.2 eV narrower than measured on average, and it can be 1 eV narrower in an ionic crystal.", "Coordinates of k are in the reciprocal axes of the conventional cell.", "The remaining notes are on the crystal's structure and ground state.", "The ground state's two gaps alone don't show whether spin–orbit coupling has inverted the bands."], "structure": {"cell": {"a": 4.281, "c": 13.273}, "sites": [["Bi", "2b", "1/3", "2/3", 0], ["Te", "2b", "1/3", "2/3", 0.3691], ["Br", "2a", 0, 0, 0.141]], "relaxed_in": "r²SCAN+rVV10", "starting_structure": "a calculated one from the Alexandria database"}, "values": {"band_gap_eV": 1.69, "gap_type": "indirect, but nearly direct", "valence_top_at": "near k = (0.03, 0.03, 0)", "conduction_bottom_at": "Γ", "least_direct_gap_eV": 1.71, "least_direct_gap_at": "Γ", "band_gap_with_spin_orbit_eV": 0.61, "least_direct_gap_with_spin_orbit_eV": 0.63}, "measured": ["Measured on BiTeBr (P3m1): band gap 0.62 eV.", "Measured on BiTeBr (rhombohedral): band gap 0.62 eV.", "Measured on BiTeBr (P3m1): smallest direct gap 0.5 eV (295 K, absorption edge).", "Measured on BiTeBr (P3m1): smallest direct gap 0.59 eV (absorption edge)."], "ground_state": {"method": "r²SCAN+rVV10", "program": "dft", "energy_above_hull_meV_per_atom": 0, "band_gap_eV": 1.42, "band_gap_with_spin_orbit_eV": 0.48, "magnetic_order": "none"}, "notes_on_the_results": {"notes": ["At their nearest, the two edges' k-points lie 0.09 Å⁻¹ apart."]}, "run_times": {"this_property": ["HSE06 single point with band energies (6 atoms, 98 k-points, bands at 2 k-points): 35 s on 16 vCPUs (Intel Xeon).", "HSE06+SOC single point with band energies (6 atoms, 98 k-points, bands at 3 k-points): 2.9 min on 16 vCPUs (AMD EPYC).", "Together these used 56 vCPU-minutes."]}}